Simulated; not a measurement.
{"formula": "BaMn3Fe3O11", "space_group": "Cmcm", "property": "relaxed structure and formation energy", "method": {"name": "r²SCAN+U (U = 1.7 eV on Mn and 2.5 eV on Fe)", "program": "dft", "known_error": "On oxides and halides with a U in our tests, it missed measured formation enthalpies by 0.03 eV per atom and volumes by 1% on average. Its competing phases and elements may have used any of our builds. Put on one zero, their energies agreed within 0.13 meV per atom in nine of ten, but about one magnetic run in fifty ended in another state."}, "notes": ["A learned potential took the relaxation's first steps, and DFT finished it. No distortion of lower symmetry was looked for, except any that an order of spins or orbitals brings, so the crystal may be unstable against one.", "The hull is built from a list of measured and predicted phases of these elements, in the same method. Most of those were relaxed by a learned potential and then loosely by DFT, which in a few left the potential's cell as it was.", "The energies of the metals with a U, and of O₂, F₂ and Cl₂, each have a shift that is fitted to measured formation enthalpies.", "A label such as Mn1 counts that element's sites, in the structure's order.", "The formation energy is relative to bcc Ba, Mn's fitted energy, Fe's fitted energy and O₂'s fitted energy.", "In our tests on oxides, the gap in r²SCAN with a U missed measured ones by 0.5 eV on average, and was about as often too wide as too narrow.", "r²SCAN+U can choose the wrong magnetic order, or give one to a crystal that really has none."], "caution": "Some of these results are doubtful; see the notes after them.", "values": {"formation_energy_eV_per_atom": -2.026, "energy_above_hull_meV_per_atom": 0, "band_gap_eV": 0.87, "gap_is_direct": false, "least_direct_gap_eV": 0.94, "density_g_per_cm3": 5.52, "volume_Å3_per_atom": 10.79, "magnetic_order": "ferrimagnetic", "kind_of_order_is_decided_in_this_method": true, "net_moment_μB_per_formula_unit": 5.0, "dimensions_of_bonding": 3, "is_polar": false, "nearest_neighbours_Å": {"Fe–O": 1.85, "Mn–O": 1.9, "Ba–O": 2.78}, "neighbours": {"Ba": "12 O at 2.78 to 2.98 Å [BaO₁₂ anticuboctahedron]", "Mn1": "6 O (4 at 1.92 and 2 at 2.19 Å) [MnO₆ octahedron, uneven bonds, angles 81 to 99°]", "Mn2": "6 O (2 at 1.90, 2 at 1.91 and 2 at 1.93 Å) [MnO₆ octahedron, angles 83 to 97°]", "Fe1": "5 O (2 at 1.85, 1 at 1.86 and 2 at 2.21 Å) [FeO₅ trigonal bipyramid]", "Fe2": "6 O at 2.00 to 2.07 Å [FeO₆ octahedron, angles 79 to 103°]", "O1": "3 Fe (1 at 1.86 and 2 at 2.04 Å) and 2 Ba at 2.88 Å", "O2": "3 Mn (2 at 1.93 and 1 at 2.19 Å, the nearest two 96° apart) and 1 Fe at 2.21 Å", "O3 and O5": "2 Mn at 1.90 to 1.92 Å, 1 Fe at 2.00 to 2.05 Å and 1 Ba at 2.78 to 2.79 Å", "O4": "3 Fe (1 at 1.85 and 2 at 2.07 Å) and 2 Ba at 2.89 and 2.98 Å"}, "shortest_distances_of_other_pairs_Å": {"Fe–Fe": 2.8, "Mn–Mn": 2.87, "Ba–Fe": 3.33, "Mn–Fe": 3.45, "Ba–Mn": 3.7}, "lowest_mixture_of_other_formulas": [{"formula": "Fe2O3", "space_group": "R-3c", "share_of_atoms": 0.417, "formation_energy_eV_per_atom": -1.703, "structure_is_from": "the Materials Project"}, {"formula": "BaMn6O12", "space_group": "C2/m", "share_of_atoms": 0.377, "formation_energy_eV_per_atom": -2.112, "structure_is_from": "the Materials Project"}, {"formula": "BaMnO3", "space_group": "P6_3mc", "share_of_atoms": 0.179, "formation_energy_eV_per_atom": -2.539, "structure_is_from": "the Materials Project"}, {"formula": "Mn3O4", "space_group": "I4_1/amd", "share_of_atoms": 0.028, "formation_energy_eV_per_atom": -2.061}], "energy_above_that_mixture_meV_per_atom": -10}, "structure": {"cell": {"a": 5.744, "b": 10.237, "c": 13.212}, "sites": [["Ba", "4c", 0, 0.1639, 0.25], ["Mn", "4a", 0, 0, 0], ["Mn", "8d", 0.25, 0.25, 0], ["Fe", "4c", 0, 0.8278, 0.25], ["Fe", "8f", 0, 0.4986, 0.6442], ["O", "4c", 0, 0.646, 0.25], ["O", "8f", 0, 0.1847, 0.5833], ["O", "8f", 0, 0.3209, 0.0779], ["O", "8g", 0.2297, 0.4254, 0.25], ["O", "16h", 0.237, 0.0911, 0.0741]], "relaxed_in": "r²SCAN+U (U = 1.7 eV on Mn and 2.5 eV on Fe)", "before_relaxation": {"source": "a calculated one from the Materials Project", "space_group": "Cmc2_1", "cell": {"a": 5.857, "b": 10.386, "c": 13.488}, "sites": [["Ba", "4a", 0, 0.1662, 0], ["Mn", "4a", 0, 0.0009, 0.2518], ["Mn", "8b", 0.2488, 0.25, 0.2514], ["Fe", "4a", 0, 0.1706, 0.5104], ["Fe", "4a", 0, 0.497, 0.6078], ["Fe", "4a", 0, 0.4977, 0.3952], ["O", "4a", 0, 0.1811, 0.6684], ["O", "4a", 0, 0.1832, 0.3326], ["O", "4a", 0, 0.3234, 0.1734], ["O", "4a", 0, 0.3237, 0.8288], ["O", "4a", 0, 0.3536, 0.5014], ["O", "8b", 0.227, 0.426, 0.0023], ["O", "8b", 0.2381, 0.0903, 0.8269], ["O", "8b", 0.2376, 0.091, 0.1758]]}}, "notes_on_the_results": {"notes": ["The crystal's relaxation began in space group Cmc2_1 with 36 atoms in the primitive cell, and ended within 0.03 Å of the higher symmetry of space group Cmcm.", "Through its 12 O, Ba shares faces with 6 Fe, edges with 6 Mn and 3 Fe, and corners with 6 Ba. Through its 6 O, each Mn shares edges with 2 Ba and 4 Mn, and corners with 6 Fe. Through its 5 O, Fe1 shares edges with 3 Ba, and corners with 6 Mn and 6 Fe (Fe–O–Fe 137 to 138°). Through its 6 O, Fe2 shares faces with 3 Ba and 1 Fe, and corners with 6 Mn and 3 Fe (Fe–O–Fe 137 to 138°).", "No other structure of this formula was found to lie lower.", "Occupations of the d shells' natural orbitals, out of 1 for each spin, with U = 2.5 eV on Fe and 1.7 eV on Mn: Mn1, majority 0.99 × 3, 0.97, 0.45 and minority 0.26, 0.16, 0.10, 0.06 × 2; Mn2, majority 0.99 × 3, 0.50, 0.49 and minority 0.32 × 2, 0.15, 0.12, 0.10; Fe1, majority 0.99 × 3, 0.98 × 2 and minority 0.25, 0.23, 0.20, 0.12 × 2; Fe2, majority 1.00 × 3, 0.99 × 2 and minority 0.27 × 2, 0.10, 0.08 × 2.", "The electrons with a U may settle in several states, and this is the lowest that a search found in this cell.", "The band gap is indirect, from Γ to the zone-boundary point k = (0, 1, 0). Both edges of the gap belong to the majority spin. The least direct gap within one spin lies at Γ. Here k is in the reciprocal axes of the conventional cell."]}, "run_times": {"relaxation_and_ground_state": ["The learned potential PET-OMat, first guess at the structure, which DFT may not use (36 atoms): 15 s on 4 vCPUs (AMD EPYC).", "r²SCAN+U single point, 2 runs (36 atoms, 32 k-points, spin-polarised): 17 s each on 16 vCPUs (AMD EPYC).", "r²SCAN+U single point (36 atoms, 32 k-points, spin-polarised): 61 s on 4 vCPUs (Intel Xeon 6975P-C).", "r²SCAN+U single point (36 atoms, 128 k-points, spin-polarised): 6 s on one H100 GPU.", "r²SCAN+U search for the lowest filling of the orbitals, 2 runs (36 atoms, 12 k-points, spin-polarised, light settings): 78 s to 3.0 min each on 4 vCPUs (AMD EPYC).", "r²SCAN+U relaxation, 2 runs (36 atoms, spin-polarised): 2.7 min (147 k-points, 2 steps) and 4.2 min (75 k-points, 10 steps) on 16 vCPUs.", "r²SCAN+U single point, 75 runs (spin-polarised, light settings): from 27 s to 89 s (both of those: 36 atoms, 75 k-points) on 16 vCPUs, summing to 56 min.", "r²SCAN+U single point, 2 runs (36 atoms, 16 k-points, spin-polarised, light settings): 48 to 50 s each on 4 vCPUs (AMD EPYC).", "r²SCAN+U relaxation, 4 runs (36 atoms, spin-polarised): from 45 s (75 k-points, 2 steps) to 96 s (75 k-points, 8 steps) on 16 vCPUs (AMD EPYC), summing to 4.5 min.", "r²SCAN+U single point with band energies, 2 runs (36 atoms, 147 k-points, spin-polarised): 52 s (bands at 8 k-points) and 3.7 min (bands at 77 k-points) on 16 vCPUs (AMD EPYC).", "Together these used 20 vCPU-hours and 6 s of an H100."]}}